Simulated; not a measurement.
{"material": "amorphous As₃₃Ge₃₂Se₃₅", "family": "selector and phase-change alloys", "design": {"base": "As", "second": "Se", "second_percent": 35, "third": "Ge", "third_percent": 32, "fourth": null, "fourth_percent": 0}, "nominal_atomic_percent": {"As": 33.0, "Ge": 32.0, "Se": 35.0}, "method": "One cell of this glass, which learned potentials quenched from the melt and DFT then relaxed. One cell's values scatter about the glass's. The melts were cooled under a load, which was chosen to bring six trial glasses near their measured densities. So fast a quench leaves more disorder than a real glass has, and the composition may really crystallise or unmix. VASP then calculated the cells in r²SCAN+rVV10 at one k-point, without spin. A cell counts as relaxed if no force is over 0.15 eV/Å. A learned potential proposes how the ions follow a strain or a field, and directions in which it slides are pinned. That can leave one cell's modulus a fifth too high. The moduli are Voigt's averages, an upper bound. Neighbours are counted within 0.4 Å of the sum of their covalent radii but not across four-membered rings, and their means are over the atoms. The mean bond length averages each kind of bond's median. The formation energy is from the elements' crystals and molecules, whose runs had their own cutoff and k-meshes, with no correction. The electrons' responses are plain r²SCAN's. The spectrum is of independent electrons on a finer mesh, with the empty bands raised by HSE06's shift. Tauc's line is fitted where α is 100,000 to 400,000 per cm. The index is at 1550 nm, from that spectrum alone. The index leaves out the defects' absorption, below the Tauc gap or under 0.25 eV in r²SCAN. A nearly gapless cell's index can be a fifth from the others'.", "check_against_measurements": {"summary": "Against measurements on chalcogenide films and glasses, this method's mean error, and its root-mean-square error in a change, were: density 3% low and 4% (32 cases, and 1 with no value); Young's modulus 14% low and 20% (32 cases); index 7% high and 11% (18 cases); dielectric constant κ 4% high and 24% (8 cases, and 2 with no value); Tauc gap 22% low and 29% (27 cases). Over amorphous materials of all sorts, they were 1% high and 2% for 50 bond lengths, and 1% high and 13% for 53 coordination numbers. Between like materials the Tauc gap did no better than predicting no change. There were too few cases to judge dielectric constant κ. No formation energy or thermal conductivity was compared.", "properties": {"density": {"bar": "met", "least_change_taken_as_resolved": "10%"}, "Young's modulus": {"bar": "missed, with an error in a change of 20%, against a bar of 13% and 44% for predicting no change", "least_change_taken_as_resolved": "22%"}, "refractive index": {"bar": "missed, with an error in a change of 11%, against a bar of 3.5% and 22% for predicting no change", "least_change_taken_as_resolved": "13%"}, "mean bond length": {"bar": "missed, with an error in a change of 2.7% among films, against a bar of 2% and 22% for predicting no change", "least_change_taken_as_resolved": "4%"}, "mean coordination number": {"bar": "missed, with an error in a change of 13% (15% among films), against a bar of 10% and 69% for predicting no change", "least_change_taken_as_resolved": "17%"}}, "failed": {"Tauc gap, between like materials": "an error in a change of 29%, against a bar of 9% and 24% for predicting no change"}}, "atoms_in_the_cell": {"As": 32, "Ge": 31, "Se": 34}, "density_g_per_cm3": 4.693, "youngs_modulus_gpa": 25.419, "mean_coordination": 2.969, "mean_bond_length_angstrom": 2.451, "formation_energy_ev_per_atom": -0.034, "static_dielectric_constant": 17.863, "refractive_index": 3.548, "tauc_gap_ev": 0.824, "bulk_modulus_gpa": 20.662, "shear_modulus_gpa": 9.815, "electronic_dielectric_constant": 10.953, "hse06_gap_between_levels_at_gamma_ev": 0.76, "failures": [], "structure_from_the_learned_potential": {"cubic_cell_side_angstrom": 13.675, "positions_angstrom": {"As": [[8.388, 10.047, 3.388], [9.545, 5.798, 12.568], [9.499, 1.971, 11.13], [4.596, 5.138, 8.493], [8.269, 7.822, 4.513], [13.608, 0.977, 9.219], [9.344, 0.491, 2.933], [4.927, 3.048, 7.257], [0.997, 12.66, 8.233], [10.276, 13.445, 10.684], [0.506, 2.219, 13.191], [2.266, 3.254, 11.742], [6.86, 4.902, 9.532], [0.272, 11.121, 3.609], [3.304, 1.493, 8.345], [3.747, 8.517, 7.618], [11.831, 11.901, 4.559], [11.572, 7.313, 12.486], [11.351, 0.03, 8.479], [8.114, 7.272, 0.374], [12.455, 11.506, 8.228], [4.716, 1.621, 10.35], [9.822, 1.786, 13.515], [11.923, 12.527, 12.258], [8.723, 13.252, 5.135], [6.937, 11.651, 4.572], [8.508, 11.5, 10.797], [4.156, 6.362, 6.398], [6.207, 8.823, 7.797], [11.028, 12.488, 2.272], [6.647, 2.453, 8.968], [10.519, 4.116, 0.53]], "Ge": [[6.614, 5.35, 0.657], [3.461, 7.058, 13.041], [11.816, 6.078, 2.687], [9.306, 6.604, 2.47], [4.032, 10.182, 12.939], [1.972, 11.685, 10.254], [1.158, 9.156, 4.819], [12.351, 10.763, 10.566], [7.104, 12.283, 0.811], [2.568, 2.43, 2.09], [0.035, 6.347, 5.499], [5.46, 13.002, 9.944], [9.044, 2.839, 5.604], [0.715, 12.221, 1.122], [1.516, 3.11, 9.2], [1.765, 5.64, 11.911], [7.525, 2.283, 0.658], [10.685, 9.782, 4.286], [3.416, 9.753, 5.525], [12.247, 6.38, 10.248], [1.787, 12.878, 4.461], [12.524, 3.949, 12.862], [7.159, 10.907, 6.934], [10.562, 9.097, 11.235], [0.001, 0.447, 11.607], [10.363, 6.933, 8.408], [6.059, 7.731, 5.626], [1.51, 2.967, 4.89], [10.133, 8.357, 6.219], [8.746, 5.042, 7.916], [4.113, 3.015, 13.666]], "Se": [[0.959, 6.581, 9.87], [3.554, 12.11, 5.863], [7.197, 1.43, 5.291], [2.226, 13.28, 11.996], [0.557, 0.889, 5.624], [4.229, 5.458, 1.108], [1.05, 4.498, 6.684], [1.173, 7.133, 3.544], [5.833, 0.742, 1.231], [0.512, 3.512, 2.838], [6.677, 3.746, 12.546], [4.919, 8.937, 3.912], [7.045, 12.999, 8.171], [11.221, 8.539, 2.248], [12.832, 0.314, 1.838], [0.793, 9.791, 11.034], [5.376, 10.75, 1.263], [9.32, 10.43, 12.765], [3.751, 2.733, 4.199], [7.944, 4.969, 5.641], [2.623, 13.512, 2.283], [10.021, 2.996, 7.769], [9.486, 10.553, 7.263], [4.168, 11.058, 9.579], [2.451, 8.731, 0.633], [6.914, 12.848, 11.921], [0.248, 5.696, 0.051], [8.884, 8.138, 9.834], [7.423, 3.962, 2.427], [0.06, 8.37, 6.801], [5.183, 8.086, 11.907], [11.461, 5.786, 5.119], [10.691, 2.234, 3.987], [11.945, 4.031, 10.526]]}}, "structure_relaxed_by_dft": {"cubic_cell_side_angstrom": 13.742, "positions_angstrom": {"As": [[8.303, 10.217, 3.303], [9.767, 5.777, 12.612], [9.683, 1.944, 11.194], [4.633, 5.237, 8.508], [8.114, 7.968, 4.311], [13.738, 0.965, 9.374], [9.284, 0.525, 2.925], [4.977, 3.134, 7.261], [1.058, 12.719, 8.362], [10.408, 13.449, 10.783], [0.585, 2.153, 13.307], [2.331, 3.152, 11.845], [6.911, 5.031, 9.536], [0.155, 11.191, 3.698], [3.352, 1.566, 8.365], [3.817, 8.659, 7.674], [11.742, 11.947, 4.611], [11.786, 7.289, 12.728], [11.506, 0.019, 8.585], [8.154, 7.264, 0.184], [12.593, 11.553, 8.351], [4.799, 1.675, 10.347], [9.923, 1.75, 13.567], [12.04, 12.506, 12.373], [8.676, 13.344, 5.134], [6.847, 11.768, 4.598], [8.591, 11.505, 10.784], [4.06, 6.473, 6.44], [6.3, 8.829, 7.703], [11.002, 12.582, 2.288], [6.721, 2.58, 8.955], [10.629, 4.04, 0.567]], "Ge": [[6.747, 5.301, 0.606], [3.538, 6.981, 13.194], [11.723, 6.196, 2.577], [9.293, 6.849, 2.356], [4.034, 10.11, 12.888], [2.104, 11.703, 10.334], [1.05, 9.225, 4.934], [12.509, 10.726, 10.688], [7.168, 12.28, 0.749], [2.563, 2.525, 2.2], [13.632, 6.375, 5.505], [5.577, 13.125, 9.973], [8.952, 2.896, 5.627], [0.64, 12.306, 1.238], [1.521, 3.14, 9.282], [1.871, 5.55, 12.086], [7.591, 2.21, 0.611], [10.572, 9.805, 4.318], [3.31, 9.907, 5.595], [12.514, 6.493, 10.364], [1.64, 12.999, 4.54], [12.646, 3.874, 12.935], [7.202, 11.0, 6.952], [10.743, 9.019, 11.367], [0.076, 0.349, 11.745], [10.722, 6.952, 8.249], [5.92, 7.821, 5.489], [1.336, 2.994, 5.011], [9.834, 8.328, 6.204], [8.838, 5.216, 7.887], [4.223, 2.965, 0.061]], "Se": [[1.208, 6.534, 10.044], [3.496, 12.273, 5.853], [7.114, 1.443, 5.32], [2.325, 13.27, 12.102], [0.358, 0.917, 5.713], [4.404, 5.437, 1.218], [0.843, 4.536, 6.793], [1.097, 7.237, 3.606], [5.829, 0.692, 1.138], [0.466, 3.606, 2.924], [6.688, 3.677, 12.565], [4.757, 9.15, 3.89], [7.231, 13.057, 8.26], [11.173, 8.718, 2.182], [12.833, 0.33, 1.954], [0.922, 9.824, 11.148], [5.519, 10.621, 1.063], [9.399, 10.44, 12.779], [3.602, 2.707, 4.422], [7.875, 5.015, 5.641], [2.543, 13.638, 2.383], [10.006, 3.061, 7.739], [9.544, 10.672, 7.125], [4.327, 11.138, 9.614], [2.49, 8.695, 0.63], [7.096, 12.986, 11.94], [0.3, 5.591, 0.128], [9.196, 8.142, 9.803], [7.567, 3.922, 2.354], [13.628, 8.372, 6.862], [5.158, 7.973, 11.877], [11.396, 5.817, 5.007], [10.625, 2.239, 4.043], [12.192, 4.083, 10.613]]}}, "run_times": ["melt and quench on a learned NEP in LAMMPS, and an anneal on PET-MAD-S 1.6, 6 runs (97 to 103 atoms): 803 to 1,017 s each on 4 vCPUs (AMD EPYC, Intel Xeon).", "r²SCAN+rVV10 relaxation in VASP, 6 runs (97 to 103 atoms): 414 to 1,389 s each on 16 vCPUs (AMD EPYC, Intel Xeon).", "r²SCAN response to a field in VASP, 4 runs (97 to 103 atoms): 1,631 to 2,860 s each on 16 vCPUs (AMD EPYC, Intel Xeon).", "r²SCAN+rVV10 force constants in VASP, 4 runs (97 to 103 atoms): 523 to 864 s each on 16 vCPUs (AMD EPYC, Intel Xeon).", "r²SCAN+rVV10 elastic constants in VASP, 6 runs (97 to 103 atoms): 691 to 1,587 s each on 16 vCPUs (AMD EPYC, Intel Xeon).", "HSE06 levels in VASP, 4 runs (97 to 103 atoms): 171 to 240 s each on 16 vCPUs (AMD EPYC, Intel Xeon).", "r²SCAN optical spectrum in VASP, 4 runs (97 to 103 atoms): 338 to 764 s each on 16 vCPUs (AMD EPYC, Intel Xeon)."]}